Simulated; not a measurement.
{"material": "amorphous C₇₆H₁₄B₁₀ at 1.926 g/cm³", "family": "covalent amorphous films", "design": {"base": "C", "second": "H", "second_percent": 14, "third": "B", "third_percent": 10, "fourth": null, "fourth_percent": 0, "packing": 63}, "nominal_atomic_percent": {"B": 10.0, "C": 76.0, "H": 14.0}, "method": "One cell of this glass, which learned potentials quenched from the melt and DFT then relaxed. One cell's values scatter about the glass's. Springs hindered gas molecules from forming while it was hot, and where there is Si they also hinder any O from bonding to C or H. The density is an input. So fast a quench leaves far more dangling bonds than a real film has, and the composition may really crystallise or unmix. VASP then calculated the cells in r²SCAN+rVV10 at one k-point, without spin. A cell counts as relaxed if no force is over 0.15 eV/Å. A learned potential proposes how the ions follow a strain or a field, and directions in which it slides are pinned. That can leave one cell's modulus a fifth too high. The moduli are Voigt's averages, an upper bound. Neighbours are counted within 0.4 Å of the sum of their covalent radii but not across four-membered rings, and their means are over the atoms other than hydrogen. The mean bond length averages each kind of bond's median, and leaves out bonds to hydrogen. The formation energy is from the elements' crystals and molecules, whose runs had their own cutoff and k-meshes, with no correction. The electrons' responses are plain r²SCAN's. The spectrum is of independent electrons on a finer mesh, with the empty bands raised by HSE06's shift. The index is at 633 nm, from ε∞ in a finite field, with that spectrum's dispersion. A defect's absorption can pull a cell's index below √ε∞.", "check_against_measurements": {"summary": "Against measurements on deposited films, at their measured densities, this method's mean error, and its root-mean-square error in a change, were: Young's modulus 15% high and 31% (9 cases, and 4 with no value); index 31% high and 76% (10 cases, and 7 with no value); dielectric constant κ 4% low and 23% (13 cases, and 1 with no value). Over amorphous materials of all sorts, they were 1% high and 2% for 50 bond lengths, and 1% high and 13% for 53 coordination numbers. The index did no better than predicting no change. No formation energy or thermal conductivity was compared.", "properties": {"Young's modulus": {"bar": "missed, with an error in a change of 31%, against a bar of 22% and 143% for predicting no change", "least_change_taken_as_resolved": "37%"}, "dielectric constant κ": {"bar": "missed, with an error in a change of 23%, against a bar of 15% and 40% for predicting no change", "least_change_taken_as_resolved": "27%"}, "mean bond length": {"bar": "missed, with an error in a change of 2.7% among films, against a bar of 2% and 22% for predicting no change", "least_change_taken_as_resolved": "4%"}, "mean coordination number": {"bar": "missed, with an error in a change of 13% (15% among films), against a bar of 10% and 69% for predicting no change", "least_change_taken_as_resolved": "17%"}}, "failed": {"refractive index": "an error in a change of 76%, against a bar of 3.5% and 18% for predicting no change"}}, "atoms_in_the_cell": {"B": 10, "C": 83, "H": 16}, "density_g_per_cm3": 1.926, "youngs_modulus_gpa": 187.946, "mean_coordination": 3.14, "mean_bond_length_angstrom": 1.47, "formation_energy_ev_per_atom": 0.333, "pressure_gpa": -0.818, "bulk_modulus_gpa": 128.276, "shear_modulus_gpa": 74.831, "hse06_gap_between_levels_at_gamma_ev": 0.198, "failures": ["It gave no response to a field. Its gap in r²SCAN is under 0.25 eV, which is too narrow for a finite field."], "structure_from_the_learned_potential": {"cubic_cell_side_angstrom": 9.887, "positions_angstrom": {"B": [[6.478, 4.886, 5.365], [9.753, 9.805, 2.929], [2.351, 1.443, 0.424], [5.307, 9.349, 1.734], [1.101, 9.177, 0.557], [2.547, 7.004, 2.323], [3.478, 3.806, 7.404], [7.392, 8.633, 0.156], [5.734, 9.797, 5.574], [3.275, 3.868, 2.073]], "C": [[1.714, 6.015, 1.54], [9.641, 7.37, 5.626], [2.603, 7.268, 5.26], [8.392, 3.439, 6.136], [7.135, 8.978, 7.342], [4.582, 5.839, 1.557], [7.891, 5.69, 5.52], [1.896, 7.021, 6.648], [5.183, 3.785, 0.768], [0.379, 3.013, 7.536], [9.177, 0.99, 6.541], [8.971, 0.698, 5.136], [0.556, 6.5, 6.321], [4.731, 4.543, 9.59], [8.303, 6.993, 5.332], [5.351, 9.868, 4.13], [4.899, 1.936, 7.092], [4.999, 8.171, 9.218], [7.369, 2.606, 4.135], [6.789, 2.312, 1.769], [7.092, 3.306, 5.438], [4.648, 6.43, 6.455], [1.19, 0.759, 8.228], [5.994, 9.078, 3.139], [7.918, 7.501, 2.549], [1.849, 8.244, 2.938], [7.023, 8.159, 3.479], [3.933, 6.652, 5.176], [6.777, 8.752, 5.933], [0.108, 8.354, 9.636], [5.581, 5.122, 4.114], [7.938, 8.308, 8.373], [1.96, 0.222, 9.455], [9.201, 2.477, 6.753], [6.79, 0.917, 9.08], [1.592, 2.716, 9.764], [7.438, 0.362, 0.35], [4.447, 6.91, 9.038], [9.326, 8.91, 8.465], [5.599, 0.788, 6.832], [4.538, 6.131, 4.005], [4.105, 6.678, 2.649], [2.132, 4.643, 1.382], [1.747, 8.002, 4.389], [3.26, 1.436, 1.636], [5.288, 2.652, 8.267], [0.14, 5.202, 6.586], [7.655, 1.184, 1.604], [8.521, 0.888, 2.719], [9.828, 0.097, 7.667], [0.691, 2.165, 8.702], [9.731, 9.58, 4.459], [5.744, 4.209, 3.087], [1.164, 3.966, 0.59], [8.268, 1.501, 4.012], [8.173, 7.686, 1.176], [6.664, 3.063, 2.997], [5.737, 8.641, 0.446], [3.603, 1.922, 3.942], [2.632, 6.039, 7.471], [4.617, 3.87, 8.393], [1.029, 9.079, 2.17], [2.268, 4.715, 7.55], [5.811, 5.662, 6.572], [8.79, 4.781, 6.114], [6.552, 0.292, 7.794], [0.459, 8.439, 4.953], [3.968, 6.539, 7.716], [0.393, 6.121, 0.937], [4.234, 0.585, 2.113], [4.501, 5.877, 0.162], [7.33, 7.988, 4.914], [6.034, 2.717, 0.648], [4.837, 4.441, 1.977], [3.805, 2.637, 6.433], [0.055, 4.84, 0.411], [6.119, 2.135, 9.258], [0.934, 4.267, 7.263], [8.613, 4.57, 9.678], [2.9, 2.419, 2.726], [9.442, 7.301, 0.623], [3.28, 2.572, 5.163], [4.41, 0.862, 3.526]], "H": [[2.474, 3.291, 5.016], [1.793, 7.989, 7.159], [6.257, 5.69, 7.561], [8.025, 7.23, 8.222], [8.503, 5.038, 8.697], [6.446, 2.633, 5.991], [4.973, 8.772, 8.312], [2.782, 9.434, 9.184], [4.577, 7.674, 2.62], [9.608, 1.951, 9.175], [7.826, 4.982, 0.426], [8.427, 3.509, 9.552], [2.536, 3.024, 9.232], [1.813, 2.464, 2.873], [1.901, 0.939, 7.414], [8.631, 6.839, 3.036]]}}, "structure_relaxed_by_dft": {"cubic_cell_side_angstrom": 9.887, "positions_angstrom": {"B": [[6.491, 4.903, 5.349], [9.806, 9.84, 2.938], [2.342, 1.447, 0.427], [5.327, 9.349, 1.735], [1.136, 9.165, 0.558], [2.553, 7.008, 2.312], [3.439, 3.787, 7.439], [7.403, 8.632, 0.126], [5.812, 9.836, 5.546], [3.246, 3.856, 2.056]], "C": [[1.745, 6.024, 1.494], [9.659, 7.375, 5.64], [2.614, 7.287, 5.232], [8.375, 3.448, 6.163], [7.154, 8.993, 7.331], [4.565, 5.84, 1.551], [7.902, 5.701, 5.525], [1.919, 7.005, 6.625], [5.14, 3.767, 0.771], [0.352, 3.009, 7.568], [9.162, 1.003, 6.539], [8.978, 0.711, 5.153], [0.566, 6.497, 6.335], [4.749, 4.547, 9.587], [8.33, 6.995, 5.323], [5.411, 0.022, 4.109], [4.865, 1.92, 7.086], [5.046, 8.142, 9.188], [7.352, 2.604, 4.136], [6.736, 2.271, 1.796], [7.085, 3.319, 5.437], [4.691, 6.48, 6.431], [1.196, 0.761, 8.225], [6.038, 9.101, 3.12], [7.922, 7.477, 2.52], [1.874, 8.262, 2.905], [7.071, 8.171, 3.468], [3.956, 6.668, 5.155], [6.844, 8.796, 5.915], [0.115, 8.335, 9.643], [5.608, 5.146, 4.091], [7.941, 8.314, 8.379], [1.964, 0.227, 9.458], [9.172, 2.484, 6.776], [6.733, 0.899, 9.097], [1.548, 2.703, 9.798], [7.412, 0.334, 0.362], [4.467, 6.906, 9.018], [9.332, 8.908, 8.477], [5.596, 0.795, 6.808], [4.556, 6.168, 3.99], [4.104, 6.683, 2.648], [2.123, 4.636, 1.372], [1.764, 8.013, 4.367], [3.253, 1.425, 1.642], [5.235, 2.634, 8.276], [0.135, 5.208, 6.615], [7.612, 1.14, 1.622], [8.508, 0.862, 2.726], [9.841, 0.099, 7.678], [0.652, 2.15, 8.726], [9.759, 9.592, 4.473], [5.718, 4.22, 3.088], [1.124, 3.954, 0.635], [8.257, 1.49, 4.023], [8.152, 7.661, 1.133], [6.639, 3.043, 3.002], [5.756, 8.64, 0.426], [3.627, 1.941, 3.93], [2.658, 6.012, 7.455], [4.616, 3.872, 8.377], [1.07, 9.119, 2.146], [2.247, 4.705, 7.614], [5.862, 5.713, 6.569], [8.778, 4.794, 6.149], [6.54, 0.303, 7.79], [0.465, 8.443, 4.952], [4.009, 6.517, 7.68], [0.383, 6.12, 0.963], [4.248, 0.583, 2.106], [4.507, 5.88, 0.157], [7.384, 8.007, 4.888], [5.965, 2.673, 0.667], [4.791, 4.437, 1.98], [3.777, 2.627, 6.435], [0.008, 4.834, 0.47], [6.056, 2.105, 9.279], [0.911, 4.27, 7.316], [8.568, 4.549, 9.732], [2.89, 2.401, 2.715], [9.436, 7.278, 0.608], [3.293, 2.598, 5.146], [4.449, 0.886, 3.509]], "H": [[2.482, 3.315, 4.99], [1.839, 7.973, 7.152], [6.328, 5.734, 7.553], [8.041, 7.233, 8.213], [8.474, 4.976, 8.726], [6.404, 2.677, 5.994], [5.141, 8.721, 8.265], [2.799, 9.444, 9.187], [4.525, 7.713, 2.587], [9.573, 1.921, 9.206], [7.765, 4.981, 0.451], [8.379, 3.48, 9.653], [2.47, 3.032, 9.248], [1.805, 2.447, 2.895], [1.907, 0.965, 7.411], [8.64, 6.81, 3.001]]}}, "run_times": ["melt and quenches on learned NEPs in LAMMPS, and an anneal on PET-MAD-S 1.6, 6 runs (108 to 109 atoms): 5,955 to 7,376 s each on 4 vCPUs (AMD EPYC).", "r²SCAN+rVV10 relaxation in VASP, 4 runs (108 to 109 atoms): 266 to 1,025 s each on 16 vCPUs (AMD EPYC, Intel Xeon).", "r²SCAN response to a field in VASP, with no result, 3 runs: 45 to 2,729 s each on 16 vCPUs (AMD EPYC, Intel Xeon).", "r²SCAN+rVV10 elastic constants in VASP, 4 runs (108 to 109 atoms): 661 to 1,238 s each on 16 vCPUs (AMD EPYC, Intel Xeon).", "HSE06 levels in VASP, 4 runs (108 to 109 atoms): 61 to 91 s each on 16 vCPUs (AMD EPYC).", "r²SCAN optical spectrum in VASP, 4 runs (108 to 109 atoms): 264 to 448 s each on 16 vCPUs (AMD EPYC).", "r²SCAN response to a field in VASP (108 atoms): 2,246 s on 16 vCPUs (AMD EPYC).", "a step, with no result, 2 runs: 318 to 6,767 s each on 16 vCPUs (AMD EPYC, Intel Xeon)."]}